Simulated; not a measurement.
{"formula": "RbTlHfSe3", "space_group": "P2_1/m", "property": "relaxed structure and formation energy", "method": {"name": "r²SCAN+rVV10", "program": "our DFT code", "known_error": "On layered crystals in our tests, it missed measured formation enthalpies by 0.08 eV per atom and volumes by 1.9% on average. Its competing phases and elements may have used any of our builds. Put on one zero, their energies agreed within 0.13 meV per atom in nine of ten, but about one magnetic run in fifty ended in another state."}, "notes": ["The values with spin–orbit coupling rest on a further run, with no atom moved. All the others leave it out. In our tests on six compounds, our DFT code and VASP differed by 0.01 eV per atom on average in the coupling's effect on the formation energy.", "The hull is built from a list of measured and predicted phases of these elements, in the same method. Most of those were relaxed by a learned potential and then loosely by DFT, which in a few left the potential's cell as it was.", "In our tests the cohesive energies of 22 transition metals missed by 0.4 eV per atom on average, and a compound carries its elements' errors in proportion.", "Without spin–orbit coupling, which lowers free atoms of Tl, Pb, Bi and Po, the cohesive energy is too high.", "A label such as Se1 counts that element's sites, in the structure's order.", "The formation energy is relative to bcc Rb, hcp Tl, hcp Hf and trigonal Se.", "Our list of phases has no other structure of this formula, so none was compared.", "The gap in r²SCAN+rVV10 is typically 20 to 30% too narrow, by our tests."], "structure": {"cell": {"a": 8.497, "b": 3.938, "c": 10.531, "beta": 97.77}, "sites": [["Rb", "2e", 0.0917, 0.25, 0.1702], ["Tl", "2e", 0.7524, 0.25, 0.5], ["Hf", "2e", 0.4046, 0.25, 0.8319], ["Se", "2e", 0.1409, 0.25, 0.6856], ["Se", "2e", 0.4701, 0.25, 0.2922], ["Se", "2e", 0.6868, 0.25, 0.011]], "relaxed_in": "r²SCAN+rVV10", "before_relaxation": {"source": "a calculated one, made by putting other elements into a structure from the Materials Project or the Crystallography Open Database and relaxing it with the learned potential PET-OMat", "space_group": "P2_1/m", "cell": {"a": 8.64, "b": 3.99, "c": 11.061, "beta": 97.56}, "sites": [["Rb", "2e", 0.0945, 0.25, 0.168], ["Tl", "2e", 0.7501, 0.25, 0.4762], ["Hf", "2e", 0.407, 0.25, 0.8394], ["Se", "2e", 0.1445, 0.25, 0.7003], ["Se", "2e", 0.4702, 0.25, 0.2799], ["Se", "2e", 0.6837, 0.25, 0.0104]]}}, "values": {"formation_energy_eV_per_atom": -1.299, "energy_above_hull_meV_per_atom": 0, "cohesive_energy_eV_per_atom": 4.29, "band_gap_eV": 1.26, "gap_is_direct": true, "least_direct_gap_eV": 1.26, "density_g_per_cm3": 6.71, "volume_Å3_per_atom": 29.1, "magnetic_order": "none", "formation_energy_with_spin_orbit_eV_per_atom": -1.277, "band_gap_with_spin_orbit_eV": 1.22, "least_direct_gap_with_spin_orbit_eV": 1.22, "dimensions_of_bonding": 2, "is_polar": false, "nearest_neighbours_Å": {"Hf–Se": 2.54, "Tl–Se": 3.0, "Rb–Se": 3.3}, "neighbours": {"Rb": "6 Se (3 at 3.30, 2 at 3.47 and 1 at 3.62 Å)", "Tl": "3 Se (2 at 3.00 and 1 at 3.02 Å) [TlSe₃ trigonal pyramid; 3 more Se at 3.60 to 3.66 Å]", "Hf": "6 Se at 2.54 to 2.84 Å [HfSe₆ octahedron, uneven bonds, angles 83 to 95°]", "Se1": "1 Hf at 2.54 Å, 2 Tl at 3.00 Å and 2 Rb at 3.30 Å", "Se2": "2 Hf at 2.66 Å (95° apart), 1 Tl at 3.02 Å and 1 Rb at 3.30 Å", "Se3": "3 Hf (2 at 2.75 and 1 at 2.84 Å) and 3 Rb (2 at 3.47 and 1 at 3.62 Å)"}, "shortest_distances_of_other_pairs_Å": {"Rb–Rb": 3.94, "Tl–Tl": 3.94, "Hf–Hf": 3.94}, "lowest_mixture_of_other_formulas": [{"formula": "Rb2HfSe3", "space_group": "Pnma", "share_of_atoms": 0.5, "formation_energy_eV_per_atom": -1.569, "structure_is_from": "Alexandria"}, {"formula": "Tl2HfSe3", "space_group": "P2_1/m", "share_of_atoms": 0.5, "formation_energy_eV_per_atom": -1.028, "structure_is_from": "the Materials Project"}], "energy_above_that_mixture_meV_per_atom": 0}, "notes_on_the_results": {"notes": ["DFT reaches this structure both by itself and after a learned potential has taken the relaxation's first steps. No distortion of lower symmetry was looked for, except any that an order of spins or orbitals brings, so the crystal may be unstable against one.", "Through its 3 Se, Tl shares edges with 2 Hf, and corners with 2 Tl (Tl–Se–Tl 82°). Through its 6 Se, Hf shares edges with 2 Tl and 4 Hf. That count leaves out Rb.", "The strongest bonds, judged by their lengths, form layers, and the shortest contact between those is Tl–Se at 3.60 Å.", "No moments survive from a start with parallel spins.", "The band gap is direct, at the zone-boundary point k = (0, 0, 0.5). Here k is in the reciprocal axes of the conventional cell."]}, "run_times": {"relaxation_and_ground_state": ["The learned potential PET-MAD, first guess at the structure, which DFT may not use (12 atoms): 19 s on 4 vCPUs (AMD EPYC).", "Our DFT code, r²SCAN+rVV10 single point, 4 runs (12 atoms): from 7 s (24 k-points) to 16 s (120 k-points) on 4 vCPUs, summing to 52 s.", "Our DFT code, r²SCAN+rVV10 relaxation, 2 runs (12 atoms): 21 s (30 k-points, 9 steps) and 26 s (16 k-points, 6 steps) on 4 vCPUs.", "Our DFT code, r²SCAN+rVV10 single point with band energies, 2 runs (12 atoms, 30 k-points): 8 s (bands at 5 k-points) and 51 s (bands at 70 k-points) on 4 vCPUs.", "Our DFT code, r²SCAN+rVV10+SOC single point with band energies (12 atoms, 24 k-points, bands at 13 k-points): 34 s on 4 vCPUs (AMD EPYC 9R45).", "Together these used 14 vCPU-minutes."]}}